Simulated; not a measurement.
{"formula": "K2BaCu(NO2)6", "space_group": "Fmmm", "property": "band gap and magnetic moments under pressure", "method": {"name": "r²SCAN, from cells of slightly less and more volume with the shape and atoms relaxed, at 0 K", "program": "dft", "known_error": "In our tests of r²SCAN on nine mostly stiff crystals without moments, the gap's dE/d ln V was on average 1.0 eV from the measured one and its dE/dP 7 meV per GPa, though a soft crystal's error per GPa can be many times that, and those tests say nothing of a magnet's slopes."}, "notes": ["The remaining notes are on the crystal's structure and ground state.", "r²SCAN can choose the wrong magnetic order, or give one to a crystal that really has none."], "caution": "Some of these results are doubtful; see the notes after them.", "values": {"gap_slope_with_pressure_meV_per_GPa": -39.3, "gap_slope_with_log_volume_eV": 1.19, "least_direct_gap_slope_with_log_volume_eV": 1.12, "log_moment_slope_with_log_volume": 0.0, "hydrostatic_bulk_modulus_GPa": 30.3}, "structure": {"cell": {"a": 10.621, "b": 10.666, "c": 11.197}, "sites": [["K", "8f", 0.25, 0.25, 0.25], ["Ba", "4a", 0, 0, 0], ["Cu", "4b", 0, 0, 0.5], ["N", "8g", 0.3095, 0, 0], ["N", "8h", 0, 0.3097, 0], ["N", "8i", 0, 0, 0.294], ["O", "16m", 0, 0.1001, 0.2351], ["O", "16n", 0.2496, 0, 0.0955], ["O", "16o", 0.1007, 0.25, 0]], "relaxed_in": "r²SCAN", "starting_structure": "a measured one from the Crystallography Open Database"}, "ground_state": {"method": "r²SCAN", "program": "dft", "energy_above_hull_meV_per_atom": 159, "band_gap_eV": 0.66, "magnetic_order": "ferromagnetic", "kind_of_order_is_decided_in_this_method": false}, "notes_on_the_results": {"notes": ["With 2% less and more volume (steps of 0.02 in ln V), and the shape and atoms relaxed, in the same magnetic order, the pressure changes by +0.64 and −0.57 GPa, which is a bulk modulus of 30.3 GPa. Each 1% of volume changes a by 0.28%, b by 0.30% and c by 0.42%.", "The r²SCAN gap changes by −24 meV when squeezed and by +24 meV when stretched, so dE/d ln V is 1.19 eV and dE/dP is −39.3 meV per GPa.", "The least direct gap changes by −22 meV when squeezed and by +22 meV when stretched, so its dE/d ln V is 1.12 eV and its dE/dP is −36.8 meV per GPa.", "The integral of the spin density's size, which is 0.05 μB per atom, changes by 0.00% when squeezed and by 0.00% when stretched, so d ln m/d ln V is 0.00. The net moment doesn't change.", "Its elastic constants didn't settle whether the structure is mechanically stable, and these results are for it with its symmetry kept.", "The remaining notes are on the crystal's structure and ground state.", "The magnetic order is undecided, since the lowest states are too close to rank with confidence. The spins lie 7.5 Å or more apart and hardly couple, so they would be paramagnetic at all but the lowest temperatures.", "The gap depends on the order: in r²SCAN and on the same k-points, another state, with opposed spins and no net moment, has a gap that is 0.08 eV wider.", "Without a U, the gap in r²SCAN of a compound with moments on an open d shell can be several times too narrow."]}, "run_times": {"this_property": ["r²SCAN relaxation in a fixed cell, 8 runs (22 atoms, 5×5×5 k-mesh, spin-polarised): from 15 s to 54 s (both of those: 4 steps) on 16 vCPUs, summing to 3.5 min.", "r²SCAN single point with band energies, 3 runs (22 atoms, 5×5×5 k-mesh, bands at 23 k-points, spin-polarised): 10 to 12 s each on 16 vCPUs (AMD EPYC), summing to 33 s.", "Together these used 66 vCPU-minutes."]}}